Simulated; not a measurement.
{"title": "Electromigration: the electrons' wind on Ti as it jumps into a vacancy of TiSi2 (C49)", "method": "Plane-wave PAW DFT, at 570 eV with a Fermi–Dirac smearing of 0.1 eV and no spin–orbit coupling, in a cell of 120 sites at the cold lattice. r²SCAN relaxed this named jump's ends, from shaken starts, and its path, by a nudged elastic band of five images that also tried three routes to the side, and searched its start and top for lower electronic states. Other routes through the crystal weren't searched here. On a spline through that band, and with no further relaxation, 17 images gave self-consistent Hamiltonians on 4×4×4 k-points, which the program projected on s, p and d orbitals on 2×2×2. The highest energy is that of a parabola through the top three. The wind is from our own script, and not from that program. It sets each Hamiltonian into the infinite crystal, solves for the scattered waves at the Fermi level (broadened by 0.06 eV) to all orders, fills them as a current would with one relaxation time for all, and sums their work on the atom and its yielding neighbours. Between images it interpolates the Hamiltonians by a cubic, and takes more points of that wherever the force peaks. PBEsol, RPBE and LAK take the same path, scaled to each one's own volume of the crystal, and start from the same spin state. This is a jump in the bulk, whereas atoms in a thin line mostly move along its boundaries and faces. LAK's energies aren't given.", "our tests": "From cells of 64 sites to ones of 108 or 125, r²SCAN's K changed by 1 to 11% for the own atoms of Al, Cu and Mo, by 9 µΩ·cm (over half of a value near zero) for Rh's, and by 40% for Ni in NiAl. From about 100 sites to twice as many, it changed by 7% for that jump and by 4% for one of Al in CuAl2. Twice as many images changed it by 2% or less for Mn in Cu and Nb in Al3Nb, by 3 and 12 µΩ·cm (17% and nearly all, of values near zero) for Ir in IrAl and Rh in RhSi, and by 6 to 48% for Co in Cu, Rh, Ir, W and Co2Si, whose electronic state seems to switch on the way. A band of 11 images changed it by at most 5% in five crooked jumps, and twice the broadening raised Mo's by 11%. On unrelaxed jumps in PBEsol, a rough second route through the program's own linear response gave the force at the top within about 15% in Cu and Al and 35% in Mo. The single relaxation time is untested, and matters most where electrons and holes nearly cancel.", "lab check": "This method missed its lab check. Against 14 firmly measured effective charges times resistivities, nearly all in noble or simple metals, the main method had the wrong sign in 1 (sodium, whose cold cell distorted), and erred by a factor of 1.7 on average, with a wrong sign counted as tenfold. Against 14 less certain ones it had the wrong sign in 4, and the factor was 3.3. In transition metals its sign was wrong in 3 of 4. Most measurements include the direct force, and laboratories differ severalfold. We found none for Ru, Mo, Rh, Ir, W or a compound.", "host": {"formula": "TiSi2", "structure": "C49", "space group": "Cmcm (63)", "a, b and c in r²SCAN, Å": [3.528, 13.514, 3.565]}, "jump": {"sites": "from the Ti site to another", "length, Å": 3.53, "in units of a, b and c": [1.0, 0.0, 0.0], "its path, in r²SCAN": "With its copies this jump leads only along chains. The path bends 1.1 Å off the straight line."}, "result": {"about": "K is the current's work over the whole jump, divided by the jump's length, the charge e and the current density. It's negative where the atom is pushed along the electrons' flow, towards the anode, and K over the metal's resistivity is the wind's part of this jump's effective charge Z*. The field's direct force isn't in it. An element's measured Z* combines all the jumps that carry it through the crystal, and a solute's also has the flow of vacancies around it.", "the wind's coefficient K, in µΩ·cm, for a current along the jump": {"r²SCAN": -400, "PBEsol": -435, "RPBE": -409, "LAK": -378}, "K with the Fermi level 0.05 eV lower and higher, in r²SCAN": [-406, -389], "direction": "As calculated, with the current along the jump, the wind pushes it along the electrons' flow in each method, and their range is 14% of their mean. K's real sign may be the opposite, since this method often had the wrong sign against the few, uncertain measurements in transition metals.", "the size of its mean force at 10 MA/cm², in r²SCAN, eV/µm": 0.4, "the highest energy over the start, with no current, eV": {"r²SCAN": 5.55, "PBEsol": 5.65, "RPBE": 5.14}, "rates": {"about": "The common logarithm of (kT/h) exp(−E/kT), per second, for this jump once the vacancy is there, with the highest energy as E. The prefactor is assumed, so it may be a power of ten or two off. In our tests, larger cells changed such barriers by up to 7%, or by up to about 2.5 powers of ten at 105 °C.", "105 °C": {"r²SCAN": -61.1, "PBEsol": -62.4, "RPBE": -55.6}, "400 °C": {"r²SCAN": -28.4, "PBEsol": -29.2, "RPBE": -25.3}}}, "along the path, in r²SCAN": {"the atom's progress along the jump at each image, Å": [0.02, 0.14, 0.29, 0.47, 0.7, 0.98, 1.26, 1.54, 1.79, 2.04, 2.32, 2.6, 2.87, 3.11, 3.3, 3.43, 3.51], "energy at each image, eV": [0.0, 0.28, 1.07, 2.35, 3.94, 5.18, 5.55, 5.55, 5.55, 5.55, 5.53, 4.99, 3.61, 1.98, 0.82, 0.21, 0.0], "K in each stretch between images, µΩ·cm": [-169, -312, -516, -606, -277, -476, -442, -283, -350, -471, -431, -328, -656, -516, -212, 55], "its nearest atoms in r²SCAN, Å": {"at the start": ["2 Si at 2.58", "2 Si at 2.59", "1 Si at 2.62", "2 Si at 2.66", "1 Si at 2.67", "1 Si at 2.75", "1 Si at 2.81"], "at the top": ["1 Si at 2.24", "1 Si at 2.27", "1 Si at 2.42", "1 Si at 2.67", "1 Si at 2.68"]}, "the whole defect's resistivity, µΩ·cm per at.%": {"by our script, with Ziman's formula, along the jump": {"at the start": 68.2, "at the middle image": 95.5}, "at the start, as a mean over directions": {"by that formula": 88.8, "by the program's own solver, in r²SCAN": 87.1}}}, "series": ["The electrons' wind on the host atoms in conductors for wiring"], "structures, in r²SCAN": {"crystal": {"primitive vectors, Å": [[3.5275, 0.0, 0.0], [0.0, 0.0, 3.5654], [1.7638, -6.7569, 0.0]], "atoms, Å": ["Ti 1.7638 -5.3624 2.6741", "Ti 3.5275 -1.3945 0.8914", "Si 1.7638 -0.7882 2.6741", "Si 3.5275 -5.9687 0.8914", "Si 3.5275 -3.374 2.6741", "Si 1.7638 -3.3829 0.8914"], "supercell, in primitive vectors": [[-3, -2, 1], [-3, 2, 1], [-2, -2, -1]]}, "the jump's two sites, Å": [[1.7638, -5.3624, 2.6741], [5.2913, -5.3624, 2.6741]], "the atom and its nearest at the start, from its first site": ["Ti 0.016 0 0", "Si 1.876 -0.503 1.722", "Si 1.877 -0.503 -1.722", "Si -1.753 -0.61 1.785", "Si -1.754 -0.61 -1.785", "Si 1.79 1.925 0", "Si -0.003 1.979 1.778", "Si -0.003 1.979 -1.778", "Si -1.761 1.993 0", "Si 1.797 -2.102 0", "Si -1.759 -2.184 0", "Ti -0.007 -2.791 -1.774", "Ti -0.007 -2.791 1.774", "Ti -3.522 0.005 0", "Ti 0.007 -0.007 -3.561", "Ti 0.007 -0.007 3.562", "Si 3.527 1.883 1.746", "Si 3.528 1.883 -1.746"], "the atom and its nearest at the top, from its first site": ["Ti 1.39 0.657 0.762", "Si 1.937 2.546 -0.303", "Si 1.817 -1.106 2.121", "Si -0.138 2.119 1.932", "Si 3.535 1.913 1.738", "Si 1.779 -0.39 -1.674", "Si 1.777 -2.011 0.008", "Si 0.067 1.864 -1.697", "Si 1.772 1.992 3.568", "Ti 0 0.002 3.596", "Si -1.626 -0.526 1.709", "Si -1.674 1.93 0.01", "Ti 1.755 3.993 1.802", "Ti 3.525 0.004 3.581", "Si 3.609 1.916 -1.851", "Ti -0.018 -2.859 1.809", "Si -1.624 -0.526 -1.729", "Si 5.174 -0.54 1.738", "Si 5.268 1.955 -0.021", "Si -1.712 -2.124 -0.013", "Si 0.009 4.605 -0.025"]}, "run_times": ["r²SCAN relaxation of the perfect crystal (6 atoms): 19 s on 8 vCPUs (AMD EPYC).", "r²SCAN relaxations and nudged elastic band in the DFT code (119 atoms): 3,867 s on 16 vCPUs (AMD EPYC).", "r²SCAN single points along a jump, with their models in local orbitals, in the DFT code (119 atoms): 8,857 s on 32 vCPUs (Intel Xeon).", "PBEsol stresses of the perfect crystal, for its volume, in the DFT code (6 atoms): 44 s on 8 vCPUs (AMD EPYC).", "PBEsol single points along a jump, with their models in local orbitals, in the DFT code (119 atoms): 14,296 s on 32 vCPUs (Intel Xeon).", "RPBE stresses of the perfect crystal, for its volume, in the DFT code (6 atoms): 44 s on 8 vCPUs (AMD EPYC).", "RPBE single points along a jump, with their models in local orbitals, in the DFT code (119 atoms): 4,593 s on 32 vCPUs (Intel Xeon).", "LAK stresses of the perfect crystal, for its volume, in the DFT code (6 atoms): 48 s on 8 vCPUs (AMD EPYC).", "LAK single points along a jump, with their models in local orbitals, in the DFT code (119 atoms): 6,587 s on 32 vCPUs (Intel Xeon).", "r²SCAN residual resistivity in the DFT code (119 atoms): 388 s on 16 vCPUs (AMD EPYC)."]}